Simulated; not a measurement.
{"formula": "Fr2LiBiBr6", "space_group": "Fm-3m", "property": "refractive index and optical absorption", "method": {"name": "r²SCAN+rVV10 by independent particles, moved to HSE06's gap, without excitons, local fields, phonons or spin–orbit coupling", "program": "dft", "known_error": "In our tests on 54 crystals with direct gaps over 1.2 eV, it missed the refractive index measured below the gap by 3% on average, while Abbe numbers were about a quarter too high, and absorption near the edge was often only half the measured."}, "notes": ["The onsets share the error of HSE06's gap. In our tests on 56 compounds of Tl, Pb or Bi, HSE06 without spin–orbit coupling missed the measured gap by 0.5 eV on average, and was usually too wide.", "The remaining notes are on the crystal's structure and ground state.", "Nearly all the compounds of Fr from which the hull is built are copies of like elements' compounds, so a missing competing phase is likelier than usual.", "Without spin–orbit coupling, the gap in r²SCAN+rVV10 of a compound of Pb, Bi or Po can be far wider than the real one, as it is in PbTe and Bi₂Te₃.", "With spin–orbit coupling a gap in r²SCAN+rVV10 is usually too narrow, so it needn't be nearer the real one than the gap without."], "caution": "Some of these results are doubtful; see the notes after them.", "structure": {"cell": {"a": 11.126}, "sites": [["Fr", "8c", 0.25, 0.25, 0.25], ["Li", "4a", 0, 0, 0], ["Bi", "4b", 0.5, 0.5, 0.5], ["Br", "24e", 0.2444, 0, 0]], "relaxed_in": "r²SCAN+rVV10", "starting_structure": "a guess, made by putting other elements into another crystal's structure, with its cell estimated from like compounds, by learned potentials and a fit to DFT's volumes"}, "values": {"refractive_index_at_long_wavelengths": 2.01, "electronic_permittivity": 4.04, "refractive_index_at_589_nm": 2.09, "abbe_number": 16, "onset_of_direct_absorption_at_1_per_μm_eV": 4.1, "onset_above_band_gap_eV": 0.42, "onset_of_direct_absorption_at_10_per_μm_eV": 4.15, "direct_absorption_at_589_nm_per_μm": 0, "efficiency_of_an_ideal_solar_cell_0.5_μm_thick_by_direct_absorption_percent": 0.0}, "ground_state": {"method": "r²SCAN+rVV10", "program": "dft", "energy_above_hull_meV_per_atom": 0, "magnetic_order": "none"}, "notes_on_the_results": {"notes": ["Every transition is moved up by 0.42 eV, which makes the least direct gap 4.10 eV, as in HSE06. The band gap in HSE06 is 3.68 eV, and without phonons nothing is absorbed between the two.", "The transition across r²SCAN+rVV10's least direct gap, at L, is allowed: its Kane energy 2|p|²/m is 1.62 eV, as a mean over polarisations.", "Up to 11 eV, the mean ε₂, smoothed by 0.1 eV, has peaks of 5.3 at 4.4 eV, 5.3 at 5.2 eV and 5.0 at 8.8 eV.", "Spin–orbit coupling, which is left out, narrows the least direct gap by 0.96 eV, and may move the onsets by as much. A solar cell's efficiency could be far from this one."]}, "run_times": {"this_property": ["HSE06 single point with band energies (10 atoms, 16 k-points, bands at 3 k-points): 16 s on 16 vCPUs (Intel Xeon).", "r²SCAN+rVV10 single point with independent-particle optics, 2 runs (10 atoms, 4×4×4 k-mesh): 41 s (1 k-point for the optics, 28 empty bands) and 3.7 min (60 empty bands, k·p interpolation between the k-points) on 4 vCPUs (Intel Xeon).", "Together these used 22 vCPU-minutes."]}}